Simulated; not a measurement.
{"formula": "CrPSe2S2", "space_group": "C2/m", "property": "electric field gradients and quadrupole couplings", "method": {"name": "r²SCAN+rVV10", "program": "dft", "known_error": "In our tests on 74 crystals, none a known magnet or with a U, 83 quadrupole couplings lay typically 10% from the measured ones, but small ones can be far off, and in four salts with nearly degenerate d orbitals Fe's Mössbauer splittings were mostly 1.6 to 3 times too large."}, "notes": ["The gradients are for atoms at rest. Vzz is the tensor's principal value of largest size. A coupling is the size of eQVzz/h, for the isotope's tabulated quadrupole moment Q (Stone, IAEA, INDC(NDS)-0833, 2021). A site's number counts its element's sites in the structure's order.", "The gradients are those of the magnetic state, whose order, uneven filling of the orbitals or slight distortion can give a site a gradient or an asymmetry that the structure's symmetry forbids. Where it makes a site's atoms differ, the largest is given. An NQR line leaves out the hyperfine field of that order, which would split it.", "The remaining notes are on the crystal's structure and ground state.", "Without a U, the gap in r²SCAN+rVV10 of a compound with moments on an open d shell can be several times too narrow.", "r²SCAN+rVV10 can choose the wrong magnetic order, or give one to a crystal that really has none."], "structure": {"cell": {"a": 11.299, "b": 7.524, "c": 6.19, "beta": 91.71}, "sites": [["Cr", "4g", 0, 0.2436, 0], ["P", "4i", 0.2017, 0, 0.8396], ["Se", "4i", 0.1282, 0, 0.172], ["Se", "4i", 0.3985, 0, 0.7896], ["S", "8j", 0.1352, 0.2276, 0.7098]], "relaxed_in": "r²SCAN+rVV10", "starting_structure": "a calculated one from the Open Quantum Materials Database"}, "values": {"sites": {"Cr": {"Vzz_1e21_V_per_m2": -2.87, "asymmetry": 0.17, "isotope": "53Cr", "quadrupole_coupling_size_MHz": 10.4, "highest_NQR_line_MHz": 5.23}, "P": {"Vzz_1e21_V_per_m2": 2.11, "asymmetry": 0.77}, "Se1": {"Vzz_1e21_V_per_m2": 34.7, "asymmetry": 0.04}, "Se2": {"Vzz_1e21_V_per_m2": 38.3, "asymmetry": 0.19}, "S": {"Vzz_1e21_V_per_m2": 17.2, "asymmetry": 0.46, "Vzz_axis": "towards a neighbouring P", "isotope": "33S", "quadrupole_coupling_size_MHz": 28.9, "highest_NQR_line_MHz": 15.0}}}, "ground_state": {"method": "r²SCAN+rVV10", "program": "dft", "energy_above_hull_meV_per_atom": 0, "magnetic_order": "antiferromagnetic"}, "notes_on_the_results": {"notes": ["By Löwdin's projections, S's p orbital along the axis of Vzz holds 1.18 electrons, and the two across it 1.68 each on average. These counts move charge from anions to cations, so they compare only between sites with like neighbours, and to about 0.03 electron. In our tests such counts followed large changes of a gradient, but not always those of about 10%."]}, "run_times": {"this_property": ["r²SCAN+rVV10 single point with electric field gradients (24 atoms, 80 k-points, spin-polarised): 33 s on 16 vCPUs (AMD EPYC).", "r²SCAN+rVV10 single point (24 atoms, 80 k-points, spin-polarised): 49 s on 16 vCPUs (AMD EPYC).", "Together these used 22 vCPU-minutes."]}}